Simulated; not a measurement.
{"formula": "Na3Mn2PuS6", "space_group": "C2/m", "property": "Bader charges", "method": {"name": "r²SCAN, with Bader's analysis of the density", "program": "our DFT code", "known_error": "In our tests on over 100 crystals, our DFT code's and VASP's mean charges of an element differed by 0.01 e in the median, and by about 0.3 e at most, in perchlorates, where our DFT code's match a calculation with all the electrons."}, "notes": ["A Bader charge is not an oxidation state: in a salt it's usually smaller, and in an alloy it also counts how the atoms share the space.", "Our own script averages the atoms' charges, and gives any maximum of the density on a bond between two like atoms of a non-metal or metalloid to those atoms.", "Electrons between the atoms, as in an electride, count as an atom's unless the density has a maximum there.", "The values leave out spin–orbit coupling.", "The remaining notes are on the crystal's structure and ground state.", "A partly filled 5f shell has several states in r²SCAN, and a calculation can end in one that is up to 0.1 eV per atom above the lowest, with another gap and another ranking of the magnetic orders.", "r²SCAN puts the filled 5f levels of plutonium too high and the empty ones too low, which can close a gap, and then makes its magnetic order unreliable.", "Without a U, r²SCAN can turn an insulating sulfide or selenide with moments into a metal, as r²SCAN did GaV₄S₈ in our tests, though most such metals had no gap in HSE06 either.", "r²SCAN can give a metal moments that are too large, or that the real one lacks, and can choose the wrong order."], "caution": "The crystal's structure or ground state is in some doubt; see the notes after the results.", "values": {"mean_charges_e": {"Na": 0.86, "Mn": 1.34, "Pu": 1.93, "S": -1.2}, "mean_basin_volumes_Å3": {"Na": 9.2, "Mn": 11.0, "Pu": 18.6, "S": 29.3}}, "structure": {"cell": {"a": 6.435, "b": 11.478, "c": 6.938, "beta": 107.83}, "sites": [["Na", "2a", 0, 0, 0], ["Na", "4g", 0, 0.3343, 0], ["Mn", "4h", 0, 0.1646, 0.5], ["Pu", "2d", 0, 0.5, 0.5], ["S", "4i", 0.2283, 0, 0.7218], ["S", "8j", 0.2533, 0.326, 0.7128]], "relaxed_in": "r²SCAN", "starting_structure": "a calculated one from the Alexandria database"}, "ground_state": {"method": "r²SCAN", "program": "our DFT code", "energy_above_hull_meV_per_atom": 28, "magnetic_order": "ferromagnetic", "kind_of_order_is_decided_in_this_method": false}, "notes_on_the_results": {"notes": ["The remaining notes are on the crystal's structure and ground state.", "The ground state's moments on plutonium are the spins alone, without the orbital moments that spin–orbit coupling brings. The real moments on plutonium, and their order, may be quite different, or they may vanish.", "The magnetic order is undecided, since the lowest states are too close to rank with confidence.", "Spin–orbit coupling takes the ground state's density of states at the Fermi level from 0.24 to 0.33 per eV per atom."]}, "run_times": {"this_property": ["Our DFT code, r²SCAN single point with Bader charges (12 atoms, 450 k-points, spin-polarised): 1.9 min on 16 vCPUs (Intel Xeon)."]}}